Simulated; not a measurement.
{"formula": "K2Cu2MgCl6", "space_group": "C2/m", "property": "refractive index and optical absorption", "method": {"name": "r²SCAN+rVV10 by independent particles, moved to HSE06's gap, without excitons, local fields, phonons or spin–orbit coupling", "program": "dft", "known_error": "In our tests on 54 crystals with direct gaps over 1.2 eV, it missed the refractive index measured below the gap by 3% on average, while Abbe numbers were about a quarter too high, and absorption near the edge was often only half the measured."}, "notes": ["The onsets share the error of HSE06's gap. In our tests on 80 compounds of Cu or Ag, HSE06 missed the measured gap by 0.35 eV on average, and was usually too narrow.", "The remaining notes are on the crystal's structure and ground state.", "r²SCAN binds monovalent Cu in halides too weakly against divalent Cu and the metal, by 0.3 to 0.5 eV for each Cu atom in our tests against measurement. So it makes the real CuCl, CuBr and CuI unstable, and halides with less Cu too stable.", "r²SCAN+rVV10 puts Cu's and Ag's filled d levels too high, so such a compound's gap is typically 1 to 2 eV too narrow, and can close."], "structure": {"cell": {"a": 12.321, "b": 7.049, "c": 7.092, "beta": 121.5}, "sites": [["K", "4i", 0.2341, 0, 0.7044], ["Cu", "4i", 0.4428, 0, 0.2845], ["Mg", "2a", 0, 0, 0], ["Cl", "4i", 0.2343, 0, 0.1413], ["Cl", "8j", 0.0488, 0.2411, 0.2909]], "relaxed_in": "r²SCAN+rVV10", "starting_structure": "a calculated one from the Alexandria database"}, "values": {"refractive_index_at_long_wavelengths": 1.73, "electronic_permittivity": 2.98, "refractive_index_at_589_nm": 1.76, "refractive_index_at_589_nm_by_polarisation": {"at 9° from c": 1.74, "along b": 1.76, "nearly perpendicular to the bc plane": 1.78}, "birefringence_at_long_wavelengths": 0.038, "birefringence_at_589_nm": 0.037, "abbe_number": 32, "onset_of_direct_absorption_at_1_per_μm_eV": 3.98, "onset_above_band_gap_eV": 0.23, "onset_of_direct_absorption_at_10_per_μm_eV": 4.93, "direct_absorption_at_589_nm_per_μm": 0, "efficiency_of_an_ideal_solar_cell_0.5_μm_thick_by_direct_absorption_percent": 0.1}, "ground_state": {"method": "r²SCAN+rVV10", "program": "dft", "energy_above_hull_meV_per_atom": 54, "magnetic_order": "none"}, "notes_on_the_results": {"notes": ["Every transition is moved up by 1.36 eV, which makes the least direct gap 3.75 eV, as in HSE06. That is also its band gap.", "The transition across r²SCAN+rVV10's least direct gap, at Γ, is forbidden or nearly so: its Kane energy 2|p|²/m is under 0.01 eV. The first transition at that point whose mean Kane energy is 1 eV or more lies 2.83 eV higher.", "Some polarisation reaches 1 per μm at 3.89 eV, and at 4.30 eV all of them do, a spread of 0.41 eV. The first polarisation lies along b and the last nearly perpendicular to the ab plane, 90° apart.", "Up to 11 eV, the mean ε₂, smoothed by 0.1 eV, has a peak of 1.3 at 5.3 eV."]}, "run_times": {"this_property": ["HSE06 single point with band energies (11 atoms, 48 k-points, bands at 4 k-points): 32 s on 16 vCPUs (Intel Xeon).", "r²SCAN+rVV10 single point with independent-particle optics (11 atoms, 72 k-points, 36-point k-mesh for the optics, 103 bands, k·p interpolation between the k-points): 54 s on 4 vCPUs (Intel Xeon).", "r²SCAN+rVV10 single point with independent-particle optics (11 atoms, 72 k-points, 1 k-point for the optics, 20 empty bands): 36 s on 4 vCPUs (Intel Xeon).", "Together these used 15 vCPU-minutes."]}}